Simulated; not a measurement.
{"formula": "LiCoO2", "space_group": "R-3m", "property": "the gap in a hybrid whose share of exact exchange follows the crystal's screening", "method": {"name": "a dielectric-dependent hybrid, starting from the crystal as relaxed in r²SCAN+U (U = 2.3 eV on Co)", "program": "dft", "run_in": "DD-r²SCANH", "in_general": "DD-r²SCANH is r²SCAN with a share 1/ε∞ of exact exchange at every range. Elements beyond Ni bring spin–orbit coupling, except beside some lanthanides. Zero-point motion, narrowing wide gaps by up to 1 eV, is omitted. Allowing for both, over 39 solids (Riemelmoser et al., 2026, Nat. Commun. 17, 8323) its mean error was 0.1 eV for gaps under 4.5 eV and 0.4 above. HSE06 rivals it only below 2 eV. The DFT code gives the permittivity and the levels, and our own scripts find the band edges among them.", "caveats": ["If this gap lies between the filled and the empty d levels of Co, a hybrid may overstate it, since in pyrite HSE06 sets such levels over 1 eV farther apart than GW does (Zhang and Jiang, 2021, Front. Chem. 9, 747972).", "This hybrid has no fitted number, but its authors chose r²SCAN as its base by agreement with measured band gaps, and this crystal may have been among those compared."]}, "notes": ["If this gap lies between the filled and the empty d levels of Co, a hybrid may overstate it, since in pyrite HSE06 sets such levels over 1 eV farther apart than GW does (Zhang and Jiang, 2021, Front. Chem. 9, 747972)."], "caution": "Some of these results are doubtful; see the notes after them.", "values": {"band_gap_by_DD-r²SCANH_in_eV": 4.42, "excess_of_the_least_direct_gap_over_the_band_gap_by_DD-r²SCANH_in_eV": 0.08, "electronic_permittivity_by_r²SCAN": 6.0}, "structure": {"cell": {"a": 2.807, "c": 14.002}, "sites": [["Li", "3a", 0, 0, 0], ["Co", "3b", 0, 0, 0.5], ["O", "6c", 0, 0, 0.2398]], "relaxed_in": "r²SCAN+U (U = 2.3 eV on Co)", "starting_structure": "a measured one from the Crystallography Open Database"}, "notes_on_the_results": {"notes": ["The DFT code calculated the crystal as relaxed in r²SCAN+U, with no atom moved, in the dielectric-dependent hybrid DD-r²SCANH, which here is r²SCAN with 16.7% exact exchange at every range.", "That share is the inverse of the electronic permittivity, which by perturbation theory in r²SCAN is 6.00, the mean of the principal values 3.86, 7.06 and 7.06. One share is a rough description of screening that differs so much by direction.", "Band gap in DD-r²SCANH, without spin–orbit coupling: 4.42 eV, indirect, from a point near k = (0.19, 0, 1.33) to a point near k = (0.27, 0, 1.14). At their nearest, the two edges' k-points lie 0.21 Å⁻¹ apart. The least direct gap is 4.49 eV, at a point near k = (0.24, 0, 1.15). Here k is in the reciprocal axes of the conventional cell.", "With no exact exchange and no spin–orbit coupling, r²SCAN gives this structure a gap of 1.90 eV."]}, "run_times": {"this_calculation": ["r²SCAN single point, 2 runs (4 atoms): 1 s (256 k-points) and 2 s (1,323 k-points) on 4 vCPUs (Intel Xeon).", "r²SCAN single point with band energies, 2 runs (4 atoms, 256 k-points): 3 s (bands at 182 k-points) and 4 s (bands at 25 k-points) on 4 vCPUs (Intel Xeon).", "r²SCAN DFPT permittivity and Born charges with their ground state (4 atoms, 500 k-points, 600-point k-mesh for the field's response in a reduced basis): 2.2 min on 4 vCPUs (Intel Xeon).", "r²SCAN-based global hybrid single point with band energies (4 atoms, 256 k-points, bands at 5 k-points): 12 s on 16 vCPUs (Intel Xeon).", "Together these used 13 vCPU-minutes."]}}